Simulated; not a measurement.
{"formula": "PdRuO4", "space_group": "P2_1/c", "property": "relaxed structure and formation energy", "method": {"name": "r²SCAN", "program": "dft", "known_error": "On oxides and halides in our tests, it missed measured formation enthalpies by 0.07 eV per atom and volumes by 1% on average. Its competing phases and elements may have used any of our builds. Put on one zero, their energies agreed within 0.13 meV per atom in nine of ten, but about one magnetic run in fifty ended in another state."}, "notes": ["A learned potential took the relaxation's first steps, and DFT finished it. No distortion of lower symmetry was looked for, except any that an order of spins or orbitals brings, so the crystal may be unstable against one.", "The hull is built from a list of measured and predicted phases of these elements, in the same method. Most of those were relaxed by a learned potential and then loosely by DFT, which in a few left the potential's cell as it was.", "In our tests the cohesive energies of 22 transition metals missed by 0.4 eV per atom on average, and a compound carries its elements' errors in proportion.", "A label such as O1 counts that element's sites, in the structure's order.", "The formation energy is relative to fcc Pd (ferromagnetic in r²SCAN, unlike the real metal; the moments lower that metal by about 10 meV per Pd atom), hcp Ru and O₂ molecules.", "Its gap is called direct or indirect in the zone of the magnetic cell, which is twice as large as the crystal's primitive cell and folds its bands.", "The calculation leaves out spin–orbit coupling, which is strong on Ru, and can change or remove the moments, and with them the order and any gap.", "r²SCAN can choose the wrong magnetic order, or give one to a crystal that really has none."], "caution": "Some of these results are doubtful; see the notes after them.", "values": {"formation_energy_eV_per_atom": -0.852, "energy_above_hull_meV_per_atom": 0, "cohesive_energy_eV_per_atom": 4.48, "band_gap_eV": 0.13, "gap_is_direct": false, "least_direct_gap_eV": 0.2, "density_g_per_cm3": 7.09, "volume_Å3_per_atom": 10.6, "magnetic_order": "antiferromagnetic", "kind_of_order_is_decided_in_this_method": true, "net_moment_μB_per_formula_unit": 0.0, "dimensions_of_bonding": 3, "is_polar": false, "nearest_neighbours_Å": {"Ru–O": 1.95, "Pd–O": 1.99}, "neighbours": {"Pd": "6 O (2 at 1.99, 2 at 2.00 and 2 at 2.02 Å) [PdO₆ octahedron, angles 76 to 104°]", "Ru": "6 O (4 at 1.95 and 2 at 1.97 Å) [RuO₆ octahedron, angles 79 to 101°]", "O1": "1 Ru at 1.95 Å and 2 Pd at 1.99 and 2.00 Å", "O2": "2 Ru at 1.95 and 1.97 Å and 1 Pd at 2.02 Å"}, "shortest_distances_of_other_pairs_Å": {"Pd–Ru": 3.09, "Pd–Pd": 3.56, "Ru–Ru": 3.56}, "lowest_mixture_of_other_formulas": [{"formula": "Pd2RuO6", "space_group": "P4_2/mnm", "share_of_atoms": 0.75, "formation_energy_eV_per_atom": -0.708, "structure_is_from": "Alexandria"}, {"formula": "RuO2", "space_group": "P4_2/mnm", "share_of_atoms": 0.25, "formation_energy_eV_per_atom": -1.193, "structure_is_from": "the Materials Project"}], "energy_above_that_mixture_meV_per_atom": -23}, "structure": {"cell": {"a": 5.431, "b": 4.595, "c": 5.448, "beta": 110.72}, "sites": [["Pd", "2a", 0, 0, 0], ["Ru", "2d", 0.5, 0, 0.5], ["O", "4e", 0.1487, 0.1684, 0.3598], ["O", "4e", 0.3589, 0.6865, 0.652]], "relaxed_in": "r²SCAN", "before_relaxation": {"source": "a calculated one from the Alexandria database", "space_group": "P2_1/c", "cell": {"a": 5.651, "b": 4.478, "c": 5.663, "beta": 112.55}, "sites": [["Pd", "2a", 0, 0, 0], ["Ru", "2d", 0.5, 0, 0.5], ["O", "4e", 0.1785, 0.2159, 0.3395], ["O", "4e", 0.345, 0.7302, 0.668]]}}, "notes_on_the_results": {"notes": ["Through its 6 O, Pd shares edges with 2 Ru, and corners with 4 Pd (Pd–O–Pd 126°) and 4 Ru. Through its 6 O, Ru shares edges with 2 Pd, and corners with 4 Pd and 4 Ru (Ru–O–Ru 131°).", "Another structure of this formula, one from OQMD in space group P2/m, lies 4 meV per atom above the crystal, which counts as a tie, and has nearly the same volume.", "Without a U, the gap in r²SCAN of a compound with moments on an open d shell can be several times too narrow."]}, "run_times": {"relaxation_and_ground_state": ["The learned potential PET-MAD, first guess at the structure, which DFT may not use (12 atoms): 16 s on 4 vCPUs (AMD EPYC).", "r²SCAN single point, 3 runs (12 atoms): from 10 s (216 k-points, light settings) to 14 s (72 k-points, spin-polarised) on 4 vCPUs (AMD EPYC), summing to 36 s.", "r²SCAN single point, 23 runs (spin-polarised): from 6 s (12 atoms, 216 k-points, light settings) to 27 s (12 atoms, 672 k-points) on 16 vCPUs, summing to 5.5 min.", "r²SCAN relaxation, 6 runs (spin-polarised): from 25 s (12 atoms, 288 k-points, 8 steps) to 92 s (12 atoms, 288 k-points, 17 steps) on 16 vCPUs (AMD EPYC), summing to 4.9 min.", "r²SCAN single point with band energies, 2 runs (24 atoms, 168 k-points, spin-polarised): 28 s (bands at 23 k-points) and 37 s (bands at 163 k-points) on 16 vCPUs (AMD EPYC).", "Together these used 3.1 vCPU-hours."]}}